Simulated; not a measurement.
{"formula": "Mn2NiGe2", "space_group": "Pmc2_1", "property": "relaxed structure and formation energy", "method": {"name": "r²SCAN", "program": "dft", "known_error": "On magnetic metals in our tests, it missed measured formation enthalpies by 0.08 eV per atom and volumes by 2% on average. Its competing phases and elements may have used any of our builds. Put on one zero, their energies agreed within 0.13 meV per atom in nine of ten, but about one magnetic run in fifty ended in another state."}, "notes": ["A learned potential took the relaxation's first steps, and DFT finished it. No distortion of lower symmetry was looked for, except any that an order of spins or orbitals brings, so the crystal may be unstable against one.", "The hull is built from a list of measured and predicted phases of these elements, in the same method. Most of those were relaxed by a learned potential and then loosely by DFT, which in a few left the potential's cell as it was.", "In our tests the cohesive energies of 22 transition metals missed by 0.4 eV per atom on average, and a compound carries its elements' errors in proportion.", "The states at the Fermi level are averaged over about 0.1 eV.", "A label such as Mn1 counts that element's sites, in the structure's order.", "The formation energy is relative to antiferromagnetic δ-Mn (lower in r²SCAN than its usual form), ferromagnetic fcc Ni and diamond Ge.", "Our list of phases has no other structure of this formula, so none was compared.", "A non-collinear magnetic order, of which none was calculated, may be lower.", "r²SCAN can give a metal moments that are too large, or that the real one lacks, and can choose the wrong order.", "r²SCAN's large moments on Mn made several metals' volumes over 5% too large in our tests."], "values": {"formation_energy_eV_per_atom": -0.118, "energy_above_hull_meV_per_atom": 144, "cohesive_energy_eV_per_atom": 3.89, "band_gap_eV": 0.0, "states_at_fermi_level_per_eV_per_atom": 0.51, "unenhanced_sommerfeld_coefficient_mJ_per_K2_per_mol_of_atoms": 1.2, "density_g_per_cm3": 7.27, "volume_Å3_per_atom": 14.35, "magnetic_order": "antiferromagnetic", "kind_of_order_is_decided_in_this_method": true, "net_moment_μB_per_formula_unit": 0.0, "dimensions_of_bonding": 3, "is_polar": true, "nearest_neighbours_Å": {"Mn–Ge": 2.43, "Ni–Ge": 2.51}, "neighbours": {"Mn1": "6 Ge (1 at 2.53, 4 at 2.57 and 1 at 2.58 Å) and 4 Mn (2 at 2.56, 1 at 2.70 and 1 at 2.93 Å)", "Mn2": "5 Ge at 2.43 to 2.60 Å, 4 Ni (2 at 2.53 and 2 at 2.66 Å) and 2 Mn at 2.70 and 2.93 Å", "Ni": "6 Ge (3 at 2.51 to 2.54 and 3 at 2.93 to 3.14 Å), 4 Mn (2 at 2.53 and 2 at 2.66 Å) and 2 Ni at 2.63 Å", "Ge1": "5 Mn at 2.43 to 2.60 Å and 4 Ni (2 at 2.51 and 2 at 2.93 Å)", "Ge2": "6 Mn (2 at 2.46 and 4 at 2.57 Å) and 2 Ni at 2.54 and 3.14 Å"}, "shortest_distances_of_other_pairs_Å": {"Ge–Ge": 3.29}, "lowest_mixture_of_other_formulas": [{"formula": "MnNiGe", "space_group": "P-62m", "share_of_atoms": 0.6, "formation_energy_eV_per_atom": -0.334, "structure_is_from": "our own calculations"}, {"formula": "Mn5Ge3", "space_group": "P6_3/mcm", "share_of_atoms": 0.32, "formation_energy_eV_per_atom": -0.193, "structure_is_from": "the Materials Project"}, {"formula": "Ge", "share_of_atoms": 0.08}], "energy_above_that_mixture_meV_per_atom": 144}, "structure": {"cell": {"a": 3.932, "b": 7.148, "c": 5.104}, "sites": [["Mn", "2a", 0, 0.0105, 0], ["Mn", "2a", 0, 0.3509, 0.2293], ["Ni", "2b", 0.5, 0.455, 0.5051], ["Ge", "2a", 0, 0.3093, 0.7348], ["Ge", "2b", 0.5, 0.1455, 0.262]], "relaxed_in": "r²SCAN", "before_relaxation": {"source": "a calculated one from the Open Quantum Materials Database", "space_group": "Pmma", "cell": {"a": 5.01, "b": 3.969, "c": 6.782}, "sites": [["Mn", "2a", 0, 0, 0], ["Mn", "2e", 0.25, 0, 0.3361], ["Ni", "2d", 0, 0.5, 0.5], ["Ge", "2e", 0.25, 0, 0.6896], ["Ge", "2f", 0.25, 0.5, 0.1271]]}}, "notes_on_the_results": {"notes": ["The crystal's relaxation began in space group Pmma with 10 atoms in the primitive cell, and didn't keep that symmetry.", "Against the structure on which the magnetic orders were first compared, the lowest one's relaxation shifts atoms by up to 0.33 Å."]}, "run_times": {"relaxation_and_ground_state": ["The learned potential PET-OMat, first guess at the structure, which DFT may not use (10 atoms): 8 s on 4 vCPUs (Intel Xeon).", "r²SCAN single point, 15 runs (10 atoms, spin-polarised): from 9 s (72 k-points) to 37 s (300 k-points, light settings) on 4 vCPUs (AMD EPYC), summing to 5.7 min.", "r²SCAN single point, 26 runs (spin-polarised): from 12 s (10 atoms, 280 k-points, light settings) to 47 s (20 atoms, 336 k-points) on 16 vCPUs (AMD EPYC), summing to 8.8 min.", "r²SCAN relaxation, 7 runs (spin-polarised): from 19 s (10 atoms, 280 k-points, 6 steps) to 73 s (20 atoms, 144 k-points, 9 steps) on 16 vCPUs (AMD EPYC), summing to 4.4 min.", "r²SCAN single point with band energies (10 atoms, 630 k-points, bands at 435 k-points, spin-polarised): 59 s on 16 vCPUs (AMD EPYC).", "Together these used 4.2 vCPU-hours."]}}